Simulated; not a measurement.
{"material": "amorphous SiO₂/largely crystalline HfO₂ with an oxide layer of Y", "family": "dipole layers between amorphous silica and largely crystalline hafnia", "design": {"dopant": "Y", "codopant": null, "share": 50}, "added_cations_1e14_per_cm2": {"Y": 7.26}, "method": "Learned potentials made this structure. NEP89 quenched the two films, and PET-MAD relaxed them, and then, with every mass set to 25 u, melted the middle of the stack at 5000 K, held it at 3200 K for 4.5 ps, cooled it to 1400 K in 9 ps and then to 100 K, and relaxed it. r²SCAN at 500 eV (PAW, Γ point, dipole correction) then relaxed it for up to 12 steps, towards 0.12 eV/Å. Atoms tagged 0 stayed where the potentials put them, and those tagged 2 moved as one body. The undoped stacks' and crystalline oxides' values were calculated beforehand in the DFT code, with the same PAW files. A threshold shift is the vacuum step of a blank, which is the same stack with a layer of HfO₂, less this stack's.", "check_against_measurements": "This method missed its check: for six elements, differences between mean shifts were 0.32 V off, where 0.25 was allowed and predicting no change gives 0.44. That supports a large change's direction, and not its size. The other quantities are unchecked. Measured with Y alone, in other stacks: −0.14 V for 0.1 nm of its oxide, and −0.22 V for 0.7 nm (Zheng et al., IEEE Transactions on Electron Devices, 2022).", "limits": "There is no silicon channel, gate metal or fixed charge, and the layer was put at the interface by hand. The potentials have no explicit long-range electrostatics. PET-MAD's energies favour large dipoles more than r²SCAN's do, so it probably exaggerates differences between layers. The slab's free faces can set its gap. The melt's height is fixed by an assumed volume for each oxide, which the added thickness mostly repeats.", "note": "This is one small glass. Its step scatters from glass to glass by 0.6 to 1.2 V, depending on the layer, so only the mean of many is a prediction. A state's shares are as the DFT code divides it among the atoms, and another division would give other shares.", "zero_of_the_shifts": "The blank only adds HfO₂ to HfO₂, which should shift nothing, yet its vacuum step lies 0.26 ± 0.05 V from that of the stack with no layer, for an unknown cause. So the zero of these shifts is unsure by about that much, and those from the blank were mostly more negative than the measured ones.", "threshold_shift_of_all_cells_V": {"mean": -0.468, "standard_error": 0.07, "cells": 128, "mean_from_the_stack_with_no_layer": -0.203}, "r2SCAN": {"vacuum_step_hafnia_less_silica_eV": -0.787, "slab_gap_eV": 4.439, "highest_filled_state_shares": {"O": 0.95, "Si": 0.0, "Hf": 0.04, "Y": 0.0}, "lowest_empty_state_shares": {"O": 0.56, "Si": 0.06, "Hf": 0.15, "Y": 0.24}, "threshold_shift_V": -0.635, "largest_force_left_eV_per_angstrom": 0.1, "dopants": {"Y": {"effective_coordination_number": 4.82, "oxygen_bond_angstrom": 2.236, "share_of_its_oxygens_on_Si": 0.61, "share_of_its_oxygens_on_Hf": 0.52}}, "Si_O_Si_bridges": 38, "oxygens_on_one_Si": 20, "O_O_bonds": 0}, "structure_from_the_learned_potentials": {"cell_angstrom": [10.5, 10.5, 29.0], "elements": "O O Si O O O O O O Si Si O Si Si Si O O O Si O O O Si O O O Si Si O O Si O O O Si O Si O O Si O O O O O Si O Si O Si Si O O Si Si Si O O O O O Si O O O O Si Si O O O O Hf Hf O Hf O O Hf O Hf O O Hf Hf O Hf O Hf O O O O O O Hf O O O O O Hf O Hf O O Hf Hf O O Hf O O O O O O O O O Hf O O O O Hf O O Hf Hf Hf O O Hf O Hf Hf O O O O O Hf O Y Y O Y O O Y Y Y O O O O O O O O Y Y O", "tags": "10000100011111010100010000011110100100011101110110011100100100010010101011121212111122212122221111112211112121212221212212112212111122222222112211111111111111111111", "positions_angstrom": [[5.301, 4.199, 10.057], [2.27, 1.735, 8.278], [4.449, 5.534, 6.08], [8.019, 7.15, 5.088], [8.524, 3.012, 6.312], [0.496, 2.272, 10.198], [5.318, 6.712, 5.339], [0.569, 9.319, 8.528], [6.514, 10.289, 7.578], [2.049, 2.454, 9.717], [2.409, 7.394, 14.906], [5.468, 3.715, 12.5], [8.359, 1.883, 12.3], [9.562, 9.922, 13.144], [6.81, 8.898, 8.395], [6.916, 1.104, 12.275], [5.598, 1.404, 5.715], [8.312, 9.043, 9.04], [6.651, 0.181, 5.98], [6.735, 7.722, 7.285], [9.37, 0.597, 7.731], [4.872, 10.379, 10.984], [8.494, 4.187, 7.425], [1.124, 5.967, 8.203], [9.398, 8.479, 6.778], [2.342, 7.92, 7.056], [1.857, 1.486, 6.69], [9.806, 3.344, 10.047], [2.955, 8.947, 15.105], [3.378, 8.325, 10.944], [6.932, 6.178, 15.094], [7.057, 4.287, 8.125], [7.06, 5.683, 11.453], [2.818, 5.676, 5.986], [5.484, 4.293, 8.47], [2.586, 7.054, 13.295], [4.62, 2.615, 6.213], [8.17, 0.663, 5.543], [8.886, 5.684, 7.008], [4.182, 9.346, 9.957], [1.587, 3.019, 17.956], [3.078, 1.98, 10.803], [1.88, 10.378, 6.458], [3.338, 6.513, 15.932], [8.54, 2.848, 10.933], [1.28, 5.342, 9.709], [4.791, 5.529, 7.675], [3.07, 6.95, 11.738], [5.546, 8.6, 9.359], [1.972, 9.331, 7.691], [1.638, 6.504, 6.737], [2.23, 4.07, 9.477], [9.473, 0.7, 12.144], [5.614, 4.986, 11.55], [9.27, 1.555, 6.408], [6.573, 7.714, 5.666], [10.354, 4.864, 10.459], [0.367, 1.914, 6.131], [4.869, 4.063, 5.48], [4.412, 6.062, 11.706], [4.868, 2.918, 7.814], [9.285, 6.987, 6.126], [3.149, 9.836, 8.683], [8.48, 5.623, 14.849], [9.59, 3.572, 8.453], [6.321, 9.27, 5.193], [1.704, 2.438, 16.367], [9.541, 9.507, 8.034], [10.194, 3.245, 19.828], [3.066, 2.214, 5.893], [1.868, 6.316, 10.844], [0.346, 6.641, 5.735], [4.886, 4.382, 19.782], [8.448, 4.6, 19.674], [10.029, 0.487, 20.236], [3.116, 0.75, 22.375], [6.998, 1.56, 16.396], [8.365, 9.841, 21.896], [4.879, 9.561, 19.843], [6.614, 7.436, 23.91], [10.142, 1.776, 18.523], [3.117, 3.246, 19.99], [10.154, 5.674, 20.291], [6.655, 1.87, 18.457], [10.115, 5.997, 22.386], [3.111, 4.623, 23.86], [8.369, 3.332, 23.483], [4.769, 5.71, 18.203], [4.867, 8.584, 23.481], [6.566, 8.415, 20.104], [1.367, 7.113, 22.094], [4.864, 1.868, 22.09], [4.866, 7.115, 22.092], [3.113, 9.874, 23.843], [7.442, 8.909, 17.903], [8.292, 9.628, 19.739], [8.374, 6.087, 18.277], [6.622, 0.532, 20.151], [4.809, 3.039, 18.024], [10.003, 8.512, 19.462], [10.114, 7.435, 23.909], [3.116, 5.996, 22.387], [4.89, 0.486, 18.277], [1.348, 4.519, 19.766], [8.771, 8.617, 12.466], [6.116, 9.687, 15.234], [6.614, 6.0, 22.384], [3.179, 1.708, 18.683], [10.119, 2.183, 23.903], [8.441, 0.636, 18.252], [8.366, 8.587, 23.481], [6.557, 6.981, 16.406], [8.37, 4.592, 21.904], [1.37, 1.867, 22.084], [1.361, 9.839, 21.896], [6.662, 3.296, 19.862], [6.618, 9.879, 23.853], [3.069, 8.438, 20.048], [4.871, 9.84, 21.897], [10.12, 4.625, 23.861], [1.259, 9.515, 19.758], [3.115, 2.18, 23.91], [6.577, 5.756, 20.16], [0.194, 1.783, 16.26], [4.861, 4.589, 21.904], [4.865, 3.332, 23.485], [9.654, 9.252, 16.563], [6.616, 4.626, 23.855], [3.072, 7.052, 18.524], [6.556, 7.085, 18.423], [7.866, 10.136, 16.307], [3.124, 5.774, 20.22], [8.364, 7.116, 22.092], [10.117, 0.748, 22.377], [6.615, 2.186, 23.906], [1.366, 8.583, 23.481], [6.615, 0.75, 22.378], [3.118, 7.433, 23.912], [10.115, 9.877, 23.852], [8.367, 1.867, 22.09], [4.722, 8.328, 18.101], [8.428, 3.218, 17.962], [1.368, 3.332, 23.482], [1.366, 4.588, 21.901], [8.564, 6.419, 12.69], [4.2, 4.573, 16.222], [8.416, 10.244, 14.314], [6.654, 9.456, 13.129], [2.395, 3.551, 15.487], [8.562, 2.812, 13.595], [5.142, 2.039, 11.149], [8.029, 3.37, 15.541], [4.404, 9.777, 16.42], [6.74, 7.149, 13.779], [3.217, 0.472, 20.264], [0.503, 9.751, 13.744], [6.176, 4.694, 15.282], [0.888, 7.414, 15.456], [1.337, 0.576, 18.507], [1.44, 5.822, 18.218], [2.788, 1.147, 16.492], [10.272, 7.275, 17.488], [1.021, 9.9, 15.786], [1.711, 8.503, 17.902]]}, "structure_after_r2SCAN": {"cell_angstrom": [10.5, 10.5, 29.0], "elements": "O O Si O O O O O O Si Si O Si Si Si O O O Si O O O Si O O O Si Si O O Si O O O Si O Si O O Si O O O O O Si O Si O Si Si O O Si Si Si O O O O O Si O O O O Si Si O O O O Hf Hf O Hf O O Hf O Hf O O Hf Hf O Hf O Hf O O O O O O Hf O O O O O Hf O Hf O O Hf Hf O O Hf O O O O O O O O O Hf O O O O Hf O O Hf Hf Hf O O Hf O Hf Hf O O O O O Hf O Y Y O Y O O Y Y Y O O O O O O O O Y Y O", "tags": "10000100011111010100010000011110100100011101110110011100100100010010101011121212111122212122221111112211112121212221212212112212111122222222112211111111111111111111", "positions_angstrom": [[5.249, 4.195, 10.041], [2.27, 1.735, 8.278], [4.449, 5.534, 6.08], [8.019, 7.15, 5.088], [8.524, 3.012, 6.312], [0.483, 2.359, 10.212], [5.318, 6.712, 5.339], [0.569, 9.319, 8.528], [6.514, 10.289, 7.578], [2.026, 2.459, 9.715], [2.337, 7.776, 14.604], [5.397, 3.91, 12.499], [8.365, 1.958, 12.058], [9.635, 9.992, 12.645], [6.81, 8.898, 8.395], [6.879, 1.31, 12.074], [5.598, 1.404, 5.715], [8.31, 9.036, 9.03], [6.651, 0.181, 5.98], [6.735, 7.722, 7.285], [9.37, 0.597, 7.731], [4.958, 10.463, 10.909], [8.494, 4.187, 7.425], [1.124, 5.967, 8.203], [9.398, 8.479, 6.778], [2.342, 7.92, 7.056], [1.857, 1.486, 6.69], [9.814, 3.435, 10.028], [2.908, 9.321, 14.668], [3.372, 8.48, 10.924], [7.008, 6.539, 14.586], [7.057, 4.287, 8.125], [7.125, 5.643, 11.189], [2.818, 5.676, 5.986], [5.484, 4.293, 8.47], [2.669, 7.139, 13.138], [4.62, 2.615, 6.213], [8.17, 0.663, 5.543], [8.886, 5.684, 7.008], [4.207, 9.427, 9.922], [1.563, 3.543, 17.345], [3.008, 1.922, 10.811], [1.88, 10.378, 6.458], [3.24, 6.974, 15.707], [8.477, 3.028, 10.796], [1.328, 5.366, 9.692], [4.791, 5.529, 7.675], [3.141, 7.053, 11.607], [5.563, 8.615, 9.379], [1.972, 9.331, 7.691], [1.638, 6.504, 6.737], [2.256, 4.075, 9.487], [9.353, 0.736, 11.626], [5.652, 5.084, 11.449], [9.27, 1.555, 6.408], [6.573, 7.714, 5.666], [10.38, 4.957, 10.436], [0.367, 1.914, 6.131], [4.869, 4.063, 5.48], [4.52, 6.238, 11.514], [4.868, 2.918, 7.814], [9.285, 6.987, 6.126], [3.149, 9.836, 8.683], [8.538, 5.917, 14.358], [9.59, 3.572, 8.453], [6.321, 9.27, 5.193], [1.642, 2.982, 15.752], [9.541, 9.507, 8.034], [10.151, 3.725, 19.201], [3.066, 2.214, 5.893], [1.947, 6.391, 10.742], [0.346, 6.641, 5.735], [4.838, 4.857, 19.175], [8.396, 5.061, 19.076], [9.984, 0.983, 19.613], [3.061, 1.238, 21.745], [6.897, 1.928, 15.812], [8.311, 10.329, 21.266], [4.814, 10.02, 19.221], [6.56, 7.924, 23.279], [10.078, 2.249, 17.909], [3.071, 3.714, 19.39], [10.09, 6.152, 19.67], [6.585, 2.304, 17.867], [10.06, 6.485, 21.756], [3.057, 5.111, 23.23], [8.314, 3.821, 22.852], [4.786, 6.185, 17.616], [4.812, 9.072, 22.85], [6.511, 8.887, 19.492], [1.312, 7.601, 21.464], [4.809, 2.356, 21.459], [4.811, 7.604, 21.461], [3.059, 10.362, 23.213], [7.418, 9.363, 17.313], [8.255, 10.103, 19.135], [8.315, 6.53, 17.689], [6.568, 1.005, 19.533], [4.743, 3.523, 17.402], [9.961, 8.999, 18.913], [10.059, 7.924, 23.279], [3.061, 6.484, 21.756], [4.818, 0.977, 17.679], [1.296, 5.005, 19.15], [9.005, 8.642, 11.951], [6.08, 10.034, 14.615], [6.56, 6.488, 21.753], [3.113, 2.204, 18.068], [10.065, 2.671, 23.272], [8.385, 1.108, 17.653], [8.311, 9.075, 22.851], [6.65, 7.475, 15.806], [8.316, 5.08, 21.273], [1.315, 2.355, 21.454], [1.306, 10.327, 21.266], [6.598, 3.758, 19.242], [6.563, 10.367, 23.222], [3.04, 8.917, 19.434], [4.816, 10.328, 21.267], [10.066, 5.113, 23.23], [1.236, 10.008, 19.138], [3.061, 2.668, 23.279], [6.536, 6.225, 19.565], [0.13, 2.326, 15.682], [4.806, 5.077, 21.273], [4.81, 3.82, 22.854], [9.664, 9.789, 16.093], [6.561, 5.114, 23.224], [3.028, 7.517, 17.883], [6.503, 7.542, 17.831], [7.835, 10.527, 15.714], [3.092, 6.243, 19.584], [8.309, 7.604, 21.462], [10.063, 1.236, 21.746], [6.561, 2.674, 23.275], [1.311, 9.071, 22.85], [6.561, 1.238, 21.747], [3.063, 7.921, 23.282], [10.06, 10.365, 23.221], [8.312, 2.355, 21.459], [4.694, 8.821, 17.466], [8.366, 3.656, 17.373], [1.314, 3.82, 22.852], [1.311, 5.076, 21.271], [8.721, 6.533, 12.21], [4.184, 5.0, 15.659], [8.448, 10.253, 13.781], [6.652, 9.583, 12.588], [2.332, 4.098, 14.871], [8.74, 2.791, 13.365], [5.03, 2.169, 11.236], [8.055, 3.736, 15.092], [4.408, 10.317, 15.797], [6.821, 7.394, 13.207], [3.134, 0.948, 19.632], [0.578, 10.062, 13.26], [6.211, 5.113, 14.86], [0.793, 7.792, 15.012], [1.284, 1.062, 17.859], [1.349, 6.336, 17.66], [2.731, 1.687, 15.858], [10.185, 7.755, 16.977], [1.014, 10.398, 15.318], [1.659, 9.006, 17.32]]}, "run_times": ["melt and quench of 2 cells with the learned potential PET-MAD, 64 runs (164 atoms): 2,638 to 8,267 s each on 4 vCPUs (AMD EPYC, Intel Xeon).", "r²SCAN relaxation, 128 runs (164 atoms): 107 to 719 s each on 16 vCPUs (AMD EPYC, Intel Xeon).", "HSE06 single point, 4 runs (164 atoms): 399 to 619 s each on 16 vCPUs (AMD EPYC, Intel Xeon)."]}